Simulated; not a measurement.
{"formula": "Ra2BiAt", "space_group": "R-3m", "property": "refractive index and optical absorption", "method": {"name": "r²SCAN with spin–orbit coupling, by independent particles, with the shift that would give HSE06's gap without the coupling, and without excitons, local fields or phonons", "program": "dft", "known_error": "In our tests it missed 15 measured gaps of compounds of Tl, Pb or Bi by 0.4 eV on average, mostly too low, and eight refractive indices were 4% too high."}, "notes": ["Each transition is smeared by 0.1 eV, which limits how well an onset is placed.", "The remaining notes are on the crystal's structure and ground state.", "Nearly all the compounds of At and Ra from which the hull is built are copies of like elements' compounds, so a missing competing phase is likelier than usual.", "Spin–orbit coupling, left out unless a result names it, is strong in At. In our r²SCAN tests it raised four astatides' formation energies by 0.2 eV per At atom, lowered KAtF₄'s by as much, and narrowed the astatides' gaps by up to 0.9 eV.", "The ground state's two gaps alone don't show whether spin–orbit coupling has inverted the bands.", "Without spin–orbit coupling, the gap in r²SCAN+rVV10 of a compound of Pb, Bi or Po can be far wider than the real one, as it is in PbTe and Bi₂Te₃.", "With spin–orbit coupling a gap in r²SCAN+rVV10 is usually too narrow, unless the bands are inverted, so it needn't be nearer the real one than the gap without."], "structure": {"cell": {"a": 5.28, "c": 25.721}, "sites": [["Ra", "6c", 0, 0, 0.261], ["Bi", "3a", 0, 0, 0], ["At", "3b", 0, 0, 0.5]], "relaxed_in": "r²SCAN+rVV10", "starting_structure": "a guess, made by putting other elements into another crystal's structure, with its cell estimated from like compounds, by learned potentials and a fit to DFT's volumes"}, "values": {"refractive_index_at_long_wavelengths": 2.78, "electronic_permittivity": 7.75, "refractive_index_at_589_nm": 2.84, "refractive_index_at_589_nm_by_polarisation": {"across c": 2.66, "along c": 3.17}, "birefringence_at_long_wavelengths": 0.075, "birefringence_at_589_nm": 0.512, "abbe_number": null, "onset_of_direct_absorption_at_1_per_μm_eV": 0.87, "onset_above_band_gap_eV": 0.18, "onset_of_direct_absorption_at_10_per_μm_eV": 1.62, "direct_absorption_at_589_nm_per_μm": 15, "efficiency_of_an_ideal_solar_cell_0.5_μm_thick_by_direct_absorption_percent": 20.0}, "ground_state": {"method": "r²SCAN+rVV10", "program": "dft", "energy_above_hull_meV_per_atom": 0, "magnetic_order": "none"}, "notes_on_the_results": {"notes": ["Every transition is moved up by 0.07 eV, which without the coupling would make the least direct gap 1.16 eV, as in HSE06. The coupling narrows r²SCAN's least direct gap by 0.48 eV, to 0.61 eV, which the shift makes 0.68 eV. The band gap is taken as 0.68 eV too, since the change in r²SCAN's would leave the one in HSE06 at 0.70 eV, above that direct gap.", "Some polarisation reaches 1 per μm at 0.81 eV, and at 1.03 eV all of them do, a spread of 0.22 eV. By axis, it is first reached at 0.81 eV across c and 1.03 eV along c.", "Up to 8 eV, the mean ε₂, smoothed by 0.1 eV, has peaks of 6.0 at 3.1 eV, 6.8 at 4.1 eV and 6.4 at 5.4 eV.", "Light of 589 nm lies above the direct gap, so the index there is the real part of a complex one, which we haven't tested and which can change fast with the wavelength. The mean index doesn't rise from 656 nm to 486, where it is 2.79 and 2.61, so it has no Abbe number.", "Sunlight (AM1.5G) offers 61.0 mA/cm² above the band gap of 0.68 eV, of which a film 500 nm thick on a mirror, with no reflection at its front, absorbs 53.8. With only the radiative loss of a perfect absorber with that gap, a film's efficiency would be 20.0%.", "Without the coupling, by the same functional and shift, absorption would reach 1 per μm at 1.25 eV, which is 0.09 eV above its band gap of 1.16 eV; the spread between polarisations would be 0.29 eV; at 589 nm the absorption would be 17 per μm and the index 2.86; a film's efficiency would be 30.6%."]}, "run_times": {"this_property": ["r²SCAN single point, 2 runs (4 atoms): 7 s (49 k-points) and 13 s (196 k-points) on 4 vCPUs (Intel Xeon).", "r²SCAN single point with band energies, 2 runs (4 atoms, 49 k-points): 7 s (bands at 8 k-points) and 12 s (bands at 36 k-points) on 4 vCPUs (Intel Xeon).", "HSE06 single point with band energies (4 atoms, 108 k-points, bands at 2 k-points): 15 s on 16 vCPUs (AMD EPYC).", "r²SCAN+SOC single point with band energies (4 atoms, 49 k-points, with a search for the band edges over many further k-points): 45 s on 16 vCPUs (Intel Xeon).", "r²SCAN+SOC single point with independent-particle optics (4 atoms, 256 k-points, 6,912-point k-mesh for the optics, 88 empty bands): 2.0 h on 16 vCPUs (Intel Xeon).", "r²SCAN single point with independent-particle optics (4 atoms, 256 k-points, 6,912-point k-mesh for the optics, 44 empty bands): 1.8 min on 16 vCPUs (Intel Xeon).", "r²SCAN single point with independent-particle optics (4 atoms, 108 k-points, 44 empty bands, k·p interpolation between the k-points): 5.1 min on 4 vCPUs (Intel Xeon).", "Together these used 33 vCPU-hours."]}}